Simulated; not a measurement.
{"formula": "K3Ce2ErS6", "space_group": "C2/m", "property": "band gap", "method": {"name": "HSE06, without phonons or spin–orbit coupling", "program": "our DFT code", "known_error": "We have no test on such magnets, and in our tests on 44 magnetic insulators of 3d metals HSE06 missed the measured gap by 0.7 eV on average."}, "notes": ["The least direct gap is taken within one spin.", "Real 4f levels can lie within the gap, and absorb light below it.", "Coordinates of k are in the reciprocal axes of the conventional cell.", "The remaining notes are on the crystal's structure and ground state.", "Er is calculated as trivalent, with its 4f electrons held in the core, so their moment and levels are left out. Its PAW file is pslibrary's, regenerated with an added f projector that was set by agreement with VASP.", "r²SCAN leaves the 4f electron of trivalent Ce at the Fermi level, which can make an insulator a metal. A partly filled 4f shell has several states in r²SCAN, and a calculation can end in one that is up to 0.1 eV per atom above the lowest.", "r²SCAN+rVV10 can choose the wrong magnetic order, or give one to a crystal that really has none."], "caution": "The crystal's structure or ground state is in some doubt; see the notes after the results.", "values": {"band_gap_eV": 2.94, "gap_type": "indirect", "valence_top_at": "Γ", "conduction_bottom_at": "zone-boundary point k = (0, 1, 0)", "least_direct_gap_eV": 2.97, "least_direct_gap_at": "zone-boundary point k = (0, 1, 0)"}, "structure": {"cell": {"a": 7.169, "b": 12.417, "c": 7.644, "beta": 108.24}, "sites": [["K", "2a", 0, 0, 0], ["K", "4g", 0, 0.332, 0], ["Ce", "4h", 0, 0.1665, 0.5], ["Er", "2d", 0, 0.5, 0.5], ["S", "4i", 0.2482, 0, 0.7073], ["S", "8j", 0.2296, 0.3395, 0.7072]], "relaxed_in": "r²SCAN+rVV10", "starting_structure": "a calculated one from the Alexandria database"}, "ground_state": {"method": "r²SCAN+rVV10", "program": "our DFT code", "energy_above_hull_meV_per_atom": 7, "band_gap_eV": 0.77, "magnetic_order_without_the_4f_moments_of_Er": "ferromagnetic", "kind_of_order_is_decided_in_this_method": false}, "notes_on_the_results": {"notes": ["Both edges belong to the majority spin.", "The remaining notes are on the crystal's structure and ground state.", "The magnetic order is undecided, since the lowest states are too close to rank with confidence.", "The gap depends on the order: in r²SCAN+rVV10 and on the same k-points, another state, with opposed spins and no net moment, has a gap that is 0.11 eV wider."]}, "run_times": {"this_property": ["Our DFT code, HSE06 single point with band energies (12 atoms, 3×3×3 k-mesh, bands at 6 k-points, spin-polarised): 2.4 min on 16 vCPUs (AMD EPYC)."]}}